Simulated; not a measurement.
{"formula": "KAg2PSe4", "space_group": "I-42m", "property": "band gap under pressure", "method": {"name": "r²SCAN+rVV10, from cells of slightly less and more volume with the shape and atoms relaxed, at 0 K", "program": "dft", "known_error": "In our tests of r²SCAN on nine mostly stiff crystals without moments, the gap's dE/d ln V was on average 1.0 eV from the measured one and its dE/dP 7 meV per GPa, though a soft crystal's error per GPa can be many times that."}, "notes": ["The remaining notes are on the crystal's structure and ground state.", "r²SCAN+rVV10 puts Cu's and Ag's filled d levels too high, so such a compound's gap is typically 0.6 to 1.1 eV too narrow, and can close."], "caution": "Some of these results are doubtful; see the notes after them.", "structure": {"cell": {"a": 6.961, "c": 8.361}, "sites": [["K", "2a", 0, 0, 0], ["Ag", "4d", 0, 0.5, 0.25], ["P", "2b", 0, 0, 0.5], ["Se", "8i", 0.1875, 0.1875, 0.3531]], "relaxed_in": "r²SCAN+rVV10", "starting_structure": "a calculated one, made by putting other elements into a structure from the Materials Project or the Crystallography Open Database and relaxing it with the learned potential PET-OMat"}, "values": {"gap_slope_with_pressure_meV_per_GPa": -58.8, "gap_slope_with_log_volume_eV": 2.0, "least_direct_gap_slope_with_log_volume_eV": 5.33, "hydrostatic_bulk_modulus_GPa": 34.0}, "ground_state": {"method": "r²SCAN+rVV10", "program": "dft", "energy_above_hull_meV_per_atom": 2, "band_gap_eV": 0.65, "magnetic_order": "none"}, "notes_on_the_results": {"notes": ["With 2% less and more volume (steps of 0.02 in ln V), and the shape and atoms relaxed, the pressure changes by +0.71 and −0.65 GPa, which is a bulk modulus of 34.0 GPa. Each 1% of volume changes a by 0.06% and c by 0.88%.", "The r²SCAN+rVV10 gap changes by −41 meV when squeezed and by +39 meV when stretched, so dE/d ln V is 2.00 eV and dE/dP is −58.8 meV per GPa.", "The least direct gap changes by −107 meV when squeezed and by +107 meV when stretched, so its dE/d ln V is 5.33 eV and its dE/dP is −157.0 meV per GPa.", "Its elastic constants didn't settle whether the structure is mechanically stable, and these results are for it with its symmetry kept."]}, "run_times": {"this_property": ["r²SCAN+rVV10 relaxation in a fixed cell, 5 runs (8 atoms, 192 k-points): from 6 s (1 step) to 17 s (3 steps) on 16 vCPUs (Intel Xeon), summing to 53 s.", "r²SCAN+rVV10 single point with band energies, 3 runs (8 atoms, 5×5×5 k-mesh, bands at 37 k-points): 15 to 18 s each on 4 vCPUs (Intel Xeon), summing to 49 s.", "Together these used 17 vCPU-minutes."]}}